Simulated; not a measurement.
{"formula": "C16H28N10NiO10", "space_group": "P-1", "property": "electric field gradients and quadrupole couplings", "method": {"name": "r²SCAN+rVV10", "program": "our DFT code", "known_error": "In our tests on 74 crystals, none a known magnet or with a U, 83 quadrupole couplings lay typically 10% from the measured ones, but small ones can be far off, and in four salts with nearly degenerate d orbitals Fe's Mössbauer splittings were mostly 1.6 to 3 times too large."}, "notes": ["The gradients are for atoms at rest. Vzz is the tensor's principal value of largest size. A coupling is the size of eQVzz/h, for the isotope's tabulated quadrupole moment Q (Stone, IAEA, INDC(NDS)-0833, 2021). A site's number counts its element's sites in the structure's order.", "The gradient at Ni is less sure than the known error says. In our repeats of gradients over 0.3 × 10²¹ V/m² that passed our other checks, our DFT code's and VASP's sizes differed by over a quarter at 17 of 48 sites of Ni and 12 of 44 of Ir, against 4% of all others.", "The gradients are those of the magnetic state, whose order, uneven filling of the orbitals or slight distortion can give a site a gradient or an asymmetry that the structure's symmetry forbids. Where it makes a site's atoms differ, the largest is given. An NQR line leaves out the hyperfine field of that order, which would split it.", "Our tests had no ²H, and no ¹⁴N in a molecule. Where water or a CH₃, NH₃ or NH₄ group turns, a measured coupling is an average, and can be far smaller.", "The remaining notes are on the crystal's structure and ground state.", "Without a U, the gap in r²SCAN+rVV10 of a compound with moments on an open d shell can be several times too narrow.", "r²SCAN+rVV10 can choose the wrong magnetic order, or give one to a crystal that really has none."], "caution": "Some of these results are doubtful; see the notes after them.", "structure": {"cell": {"a": 7.468, "b": 8.96, "c": 8.992, "alpha": 95.76, "beta": 106.85, "gamma": 95.74}, "sites": [["Ni", "1a", 0, 0, 0], ["C", "2i", 0.0701, 0.857, 0.3057], ["C", "2i", 0.139, 0.79, 0.5792], ["C", "2i", 0.2474, 0.0718, 0.3466], ["C", "2i", 0.2546, 0.6631, 0.5957], ["C", "2i", 0.2753, 0.0215, 0.489], ["C", "2i", 0.4, 0.6362, 0.7206], ["C", "2i", 0.4361, 0.3119, 0.8611], ["C", "2i", 0.4513, 0.6027, 0.2293], ["O", "2i", 0.014, 0.5447, 0.8226], ["O", "2i", 0.1148, 0.2241, 0.0615], ["O", "2i", 0.2425, 0.9566, 0.9452], ["O", "2i", 0.3101, 0.3746, 0.8994], ["O", "2i", 0.4784, 0.1837, 0.8914], ["N", "2i", 0.1188, 0.9684, 0.2327], ["N", "2i", 0.1619, 0.885, 0.4611], ["N", "2i", 0.2108, 0.5387, 0.4859], ["N", "2i", 0.3192, 0.4372, 0.536], ["N", "2i", 0.4351, 0.4962, 0.678], ["H", "2i", 0.0298, 0.243, 0.7478], ["H", "2i", -0.0101, 0.7435, 0.5464], ["H", "2i", 0.0467, 0.3019, 0.0991], ["H", "2i", 0.0539, 0.4875, 0.2893], ["H", "2i", 0.1843, 0.274, 0.9983], ["H", "2i", 0.1326, 0.5031, 0.8454], ["H", "2i", 0.1728, 0.862, 0.6915], ["H", "2i", 0.306, 0.1763, 0.3191], ["H", "2i", 0.3264, 0.9017, 0.0187], ["H", "2i", 0.3228, 0.0461, 0.9337], ["H", "2i", 0.3244, 0.5365, 0.147], ["H", "2i", 0.3631, 0.0678, 0.6058], ["H", "2i", 0.4088, 0.682, 0.3083], ["H", "2i", 0.475, 0.702, 0.8325]], "relaxed_in": "r²SCAN+rVV10", "starting_structure": "a measured one from the Crystallography Open Database"}, "values": {"sites": {"Ni": {"Vzz_1e21_V_per_m2": -4.44, "asymmetry": 0.29, "isotope": "61Ni", "quadrupole_coupling_size_MHz": 17.4, "highest_NQR_line_MHz": 8.81}, "C1": {"Vzz_1e21_V_per_m2": -1.89, "asymmetry": 0.32}, "C2": {"Vzz_1e21_V_per_m2": 3.58, "asymmetry": 0.56}, "C3": {"Vzz_1e21_V_per_m2": -2.16, "asymmetry": 0.1}, "C4": {"Vzz_1e21_V_per_m2": -1.44, "asymmetry": 0.35}, "C5": {"Vzz_1e21_V_per_m2": -2.37, "asymmetry": 0.61}, "C6": {"Vzz_1e21_V_per_m2": -2.47, "asymmetry": 0.11}, "C7": {"Vzz_1e21_V_per_m2": 3.81, "asymmetry": 0.22}, "C8": {"Vzz_1e21_V_per_m2": 3.58, "asymmetry": 0.31}, "O1": {"Vzz_1e21_V_per_m2": -13.8, "asymmetry": 0.78, "isotope": "17O", "quadrupole_coupling_size_MHz": 8.54, "highest_NQR_line_MHz": 2.34}, "O2": {"Vzz_1e21_V_per_m2": -13.1, "asymmetry": 0.64, "isotope": "17O", "quadrupole_coupling_size_MHz": 8.12, "highest_NQR_line_MHz": 2.28}, "O3": {"Vzz_1e21_V_per_m2": -12.9, "asymmetry": 0.74, "isotope": "17O", "quadrupole_coupling_size_MHz": 7.99, "highest_NQR_line_MHz": 2.2}, "O4": {"Vzz_1e21_V_per_m2": -12.3, "asymmetry": 0.58, "isotope": "17O", "quadrupole_coupling_size_MHz": 7.6, "highest_NQR_line_MHz": 2.16}, "O5": {"Vzz_1e21_V_per_m2": -12.7, "asymmetry": 0.58, "isotope": "17O", "quadrupole_coupling_size_MHz": 7.85, "highest_NQR_line_MHz": 2.23}, "N1": {"Vzz_1e21_V_per_m2": -5.56, "asymmetry": 0.3, "Vzz_axis": "at 52° to its shortest bond (to C)", "isotope": "14N", "quadrupole_coupling_size_MHz": 2.75, "highest_NQR_line_MHz": 2.27}, "N2": {"Vzz_1e21_V_per_m2": -4.88, "asymmetry": 0.22, "Vzz_axis": "at 89° to its shortest bond (to C)", "isotope": "14N", "quadrupole_coupling_size_MHz": 2.41, "highest_NQR_line_MHz": 1.94}, "N3": {"Vzz_1e21_V_per_m2": -8.46, "asymmetry": 0.3, "Vzz_axis": "at 66° to its shortest bond (to N)", "isotope": "14N", "quadrupole_coupling_size_MHz": 4.18, "highest_NQR_line_MHz": 3.45}, "N4": {"Vzz_1e21_V_per_m2": -8.13, "asymmetry": 0.92, "Vzz_axis": "at 46° to its shortest bond (to N)", "isotope": "14N", "quadrupole_coupling_size_MHz": 4.02, "highest_NQR_line_MHz": 3.94}, "N5": {"Vzz_1e21_V_per_m2": -5.28, "asymmetry": 0.53, "Vzz_axis": "at 87° to its shortest bond (to N)", "isotope": "14N", "quadrupole_coupling_size_MHz": 2.61, "highest_NQR_line_MHz": 2.3}, "H1": {"Vzz_1e21_V_per_m2": 2.85, "asymmetry": 0.12, "isotope": "2H", "quadrupole_coupling_size_MHz": 0.197, "highest_NQR_line_MHz": 0.154}, "H2": {"Vzz_1e21_V_per_m2": 2.62, "asymmetry": 0.07, "isotope": "2H", "quadrupole_coupling_size_MHz": 0.181, "highest_NQR_line_MHz": 0.139}, "H3": {"Vzz_1e21_V_per_m2": 2.98, "asymmetry": 0.12, "isotope": "2H", "quadrupole_coupling_size_MHz": 0.206, "highest_NQR_line_MHz": 0.161}, "H4": {"Vzz_1e21_V_per_m2": 3.19, "asymmetry": 0.15, "isotope": "2H", "quadrupole_coupling_size_MHz": 0.22, "highest_NQR_line_MHz": 0.174}, "H5": {"Vzz_1e21_V_per_m2": 3.23, "asymmetry": 0.13, "isotope": "2H", "quadrupole_coupling_size_MHz": 0.223, "highest_NQR_line_MHz": 0.175}, "H6": {"Vzz_1e21_V_per_m2": 3.83, "asymmetry": 0.12, "isotope": "2H", "quadrupole_coupling_size_MHz": 0.264, "highest_NQR_line_MHz": 0.206}, "H7": {"Vzz_1e21_V_per_m2": 2.56, "asymmetry": 0.07, "isotope": "2H", "quadrupole_coupling_size_MHz": 0.177, "highest_NQR_line_MHz": 0.136}, "H8": {"Vzz_1e21_V_per_m2": 2.99, "asymmetry": 0.07, "isotope": "2H", "quadrupole_coupling_size_MHz": 0.207, "highest_NQR_line_MHz": 0.158}, "H9": {"Vzz_1e21_V_per_m2": 3.47, "asymmetry": 0.13, "isotope": "2H", "quadrupole_coupling_size_MHz": 0.24, "highest_NQR_line_MHz": 0.188}, "H10": {"Vzz_1e21_V_per_m2": 3.23, "asymmetry": 0.14, "isotope": "2H", "quadrupole_coupling_size_MHz": 0.223, "highest_NQR_line_MHz": 0.175}, "H11": {"Vzz_1e21_V_per_m2": 2.67, "asymmetry": 0.09, "isotope": "2H", "quadrupole_coupling_size_MHz": 0.185, "highest_NQR_line_MHz": 0.143}, "H12": {"Vzz_1e21_V_per_m2": 2.91, "asymmetry": 0.11, "isotope": "2H", "quadrupole_coupling_size_MHz": 0.201, "highest_NQR_line_MHz": 0.156}, "H13": {"Vzz_1e21_V_per_m2": 2.74, "asymmetry": 0.07, "isotope": "2H", "quadrupole_coupling_size_MHz": 0.189, "highest_NQR_line_MHz": 0.145}, "H14": {"Vzz_1e21_V_per_m2": 2.88, "asymmetry": 0.08, "isotope": "2H", "quadrupole_coupling_size_MHz": 0.199, "highest_NQR_line_MHz": 0.153}}}, "ground_state": {"method": "r²SCAN+rVV10", "program": "our DFT code", "energy_above_hull_meV_per_atom": 188, "magnetic_order": "ferromagnetic", "kind_of_order_is_decided_in_this_method": false}, "notes_on_the_results": {"notes": ["By Löwdin's projections, N1's p orbital along the axis of Vzz holds 1.53 electrons, and the two across it 1.22 each on average; N3's p orbital along the axis of Vzz holds 1.51 electrons, and the two across it 1.12 each on average; N4's p orbital along the axis of Vzz holds 1.46 electrons, and the two across it 1.08 each on average. These counts move charge from anions to cations, so they compare only between sites with like neighbours, and to about 0.03 electron. In our tests such counts followed large changes of a gradient, but not always those of about 10%.", "Where the asymmetry is near 1, Vzz's sign and axis say little.", "The remaining notes are on the crystal's structure and ground state.", "Its volume ends 6% smaller than in the measured structure from which it began. The calculation leaves out thermal and zero-point expansion.", "The magnetic order is undecided, since the lowest states are too close to rank with confidence. The spins lie 7.5 Å or more apart and hardly couple, so they would be paramagnetic at all but the lowest temperatures."]}, "run_times": {"this_property": ["Our DFT code, r²SCAN+rVV10 single point with electric field gradients (65 atoms, 90 k-points, spin-polarised): 2.6 min on 16 vCPUs (Intel Xeon).", "Our DFT code, r²SCAN+rVV10 single point (65 atoms, 90 k-points, spin-polarised): 88 s on 16 vCPUs (AMD EPYC).", "Together these used 65 vCPU-minutes."]}}